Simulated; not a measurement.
{"formula": "LaPt2Al2", "space_group": "I4/mmm", "property": "relaxed structure and formation energy", "method": {"name": "r²SCAN", "program": "our DFT code", "known_error": "On alloys and other crystals with few anions or none in our tests, it missed measured formation enthalpies by 0.05 eV per atom and volumes by 1.5% on average. Its competing phases and elements may have used one too. Put on one zero, their energies agreed within 0.13 meV per atom in nine of ten, but about one magnetic run in fifty ended in another state."}, "notes": ["A learned potential took the relaxation's first steps, and DFT finished it. No distortion of lower symmetry was looked for, except any that an order of spins or orbitals brings, so the crystal may be unstable against one.", "The values with spin–orbit coupling rest on a further run, with no atom moved. All the others leave it out. In our tests on six compounds, our DFT code and VASP differed by 0.01 eV per atom on average in the coupling's effect on the formation energy.", "The hull is built from a list of measured and predicted phases of these elements, in the same method. Most of those were relaxed by a learned potential and then loosely by DFT, which in a few left the potential's cell as it was.", "In our tests the cohesive energies of 22 transition metals missed by 0.4 eV per atom on average, and a compound carries its elements' errors in proportion.", "The states at the Fermi level are averaged over about 0.1 eV.", "The formation energy is relative to double hcp La, fcc Pt and fcc Al."], "structure": {"cell": {"a": 4.192, "c": 11.205}, "sites": [["La", "2a", 0, 0, 0], ["Pt", "4e", 0, 0, 0.3766], ["Al", "4d", 0, 0.5, 0.25]], "relaxed_in": "r²SCAN", "before_relaxation": {"source": "a calculated one from the Alexandria database", "space_group": "I4/mmm", "cell": {"a": 4.204, "c": 11.278}, "sites": [["La", "2a", 0, 0, 0], ["Pt", "4e", 0, 0, 0.3771], ["Al", "4d", 0, 0.5, 0.25]]}}, "values": {"formation_energy_eV_per_atom": -1.207, "energy_above_hull_meV_per_atom": 0, "cohesive_energy_eV_per_atom": 5.7, "band_gap_eV": 0.0, "states_at_fermi_level_per_eV_per_atom": 0.62, "unenhanced_sommerfeld_coefficient_mJ_per_K2_per_mol_of_atoms": 1.47, "density_g_per_cm3": 9.83, "volume_Å3_per_atom": 19.69, "magnetic_order": "none", "formation_energy_with_spin_orbit_eV_per_atom": -1.192, "band_gap_with_spin_orbit_eV": 0.0, "states_at_fermi_level_with_spin_orbit_per_eV_per_atom": 0.61, "dimensions_of_bonding": 3, "is_polar": false, "nearest_neighbours_Å": {"Pt–Al": 2.53, "La–Pt": 3.27}, "neighbours": {"La": "8 Pt at 3.27 Å and 8 Al at 3.50 Å", "Pt": "4 Al at 2.53 Å, 1 Pt at 2.77 Å and 4 La at 3.27 Å", "Al": "4 Pt at 2.53 Å, 4 Al at 2.96 Å and 4 La at 3.50 Å [distorted cuboctahedron]"}, "lowest_mixture_of_other_formulas": [{"formula": "LaPt3Al5", "space_group": "Pnma", "share_of_atoms": 0.4, "formation_energy_eV_per_atom": -1.117, "structure_is_by_analogy": true}, {"formula": "LaPt2Al", "space_group": "Pnma", "share_of_atoms": 0.356, "formation_energy_eV_per_atom": -1.23, "structure_is_from": "OQMD"}, {"formula": "La3Pt4Al4", "space_group": "Immm", "share_of_atoms": 0.244, "formation_energy_eV_per_atom": -1.185, "structure_is_from": "Alexandria"}], "energy_above_that_mixture_meV_per_atom": -33}, "notes_on_the_results": {"notes": ["Another structure of this formula, one built by analogy with a form of LaPd₂Al₂, in space group P4/nmm, lies 13 meV per atom above the crystal.", "The relaxed crystal is itself among the listed phases, one from Alexandria.", "No lower state came from starting with parallel or opposed spins."]}, "run_times": {"relaxation_and_ground_state": ["The learned potential PET-MAD, first guess at the structure, which DFT may not use (5 atoms): 11 s on 4 vCPUs (AMD EPYC).", "Our DFT code, r²SCAN single point, 10 runs: from 5 s (5 atoms, 392 k-points, light settings) to 14 s (10 atoms, 196 k-points, spin-polarised, light settings) on 4 vCPUs (AMD EPYC), summing to 87 s.", "Our DFT code, r²SCAN single point (10 atoms, 288 k-points, spin-polarised, light settings): 10 s on 16 vCPUs (AMD EPYC).", "Our DFT code, r²SCAN relaxation, 2 runs (5 atoms): 11 s (400 k-points, 5 steps) and 13 s (864 k-points, 4 steps) on 4 vCPUs (AMD EPYC).", "Our DFT code, r²SCAN single point with band energies (5 atoms, 512 k-points, bands at 187 k-points): 13 s on 4 vCPUs (AMD EPYC).", "Our DFT code, r²SCAN single point with density of states (5 atoms, 243 k-points, 1,944-point k-mesh for the density of states): 5 s on 4 vCPUs (AMD EPYC).", "Our DFT code, r²SCAN+SOC single point with density of states (5 atoms, 243 k-points, 1,944-point k-mesh for the density of states): 8 s on 16 vCPUs (AMD EPYC).", "Together these used 14 vCPU-minutes."]}}